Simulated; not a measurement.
{"formula": "FeMoO4F", "space_group": "C2/c", "property": "altermagnetism and spin splitting", "method": {"name": "r²SCAN+U (U = 2.5 eV on Fe and 2.7 eV on Mo)", "program": "dft", "known_error": "Its classing of a given order agreed with a second analysis for all 137 antiferromagnets in our tests, so it is as sure as the calculated order and structure."}, "notes": ["In the calculated order, spins are opposed in all of the Fe–Fe pairs at 3.82 Å and in none at 5.48 Å. The real crystal's pattern can be another.", "The remaining notes are on the crystal's structure and ground state.", "In our tests on oxides, the gap in r²SCAN with a U missed measured ones by 0.5 eV on average, and was about as often too wide as too narrow.", "r²SCAN+U can choose the wrong magnetic order, or give one to a crystal that really has none."], "structure": {"cell": {"a": 7.897, "b": 7.713, "c": 7.639, "beta": 119.96}, "sites": [["Fe", "4a", 0, 0, 0], ["Mo", "4e", 0, 0.3851, 0.25], ["O", "8f", 0.0193, 0.2504, 0.4459], ["O", "8f", 0.2113, 0.4843, 0.8446], ["F", "4e", 0, 0.9419, 0.25]], "relaxed_in": "r²SCAN+U (U = 2.5 eV on Fe and 2.7 eV on Mo)", "starting_structure": "a calculated one from the Open Quantum Materials Database"}, "values": {"is_altermagnet": false, "largest_spin_moment_within_a_sphere_μB": 4.03, "best_other_order_less_best_altermagnet_meV_per_magnetic_atom": -1.1}, "ground_state": {"method": "r²SCAN+U", "program": "dft", "energy_above_hull_meV_per_atom": 3, "magnetic_order": "antiferromagnetic"}, "notes_on_the_results": {"notes": ["It isn't an altermagnet, since a translation takes one spin's atoms to the other's, which makes the two spins' bands the same at every k-point. Of the orders that were searched, the best altermagnet lies 1.1 meV per Fe higher. That compares the best order of each sort on the structure and k-points of the search's rougher runs, and so leaves out what each gains by relaxing.", "The remaining notes are on the crystal's structure and ground state.", "The crystal's relaxation began in space group P-1 with 14 atoms in the primitive cell, and ended within 0.03 Å of the higher symmetry of space group C2/c."]}}